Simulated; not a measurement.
{"film": "amorphous InGaZnO₄ of low density (5.24 g/cm³)", "defect": "one added H", "method": "Plane-wave PAW DFT in VASP 6.6.1, with the potentials In_d, Ga_d_GW, Zn, O and H, at 450 eV, in a periodic amorphous cell of about 72 metal atoms, made self-consistent at the one k-point (¼, ¼, ¼). Each run begins with a rough one in PBEsol, which in a charged cell gives a BRMIX warning, as it starts from neutral atoms. Every run is a single point at a structure that r²SCAN relaxed in our DFT code, in a cell that a learned potential had quenched. A defect's structure is a minimum from a search about one site. It needn't be the lowest there, nor its charge the stable one. The cell has one defect for about 100 O, and a uniform background cancels any charge. Its O are matched to the perfect film's by the least movement, which also names any vacant site, and a distance from the defect is from the nearest of that site and its H. r²SCAN and LAK are meta-GGAs, and HSE06 is a screened hybrid. A quadrupole coupling, as NMR sees it, is C_Q = eQV_zz/h, where V_zz is the largest principal value in size of the electric field gradient at the nucleus, with the atoms at rest and no spin. η is that tensor's asymmetry, from 0 to 1, and near 1 the sign of C_Q means little. Q is 2.85783 for ²H, −25.58 for ¹⁷O, 772 for ¹¹⁵In, 107 for ⁷¹Ga and 122 for ⁶⁷Zn, in mb (Pyykkö, Mol. Phys. 116, 1328, 2018), the last good to 8%. The cores are frozen, so their polarisation is left out. The atoms described are any H, any hydroxyl's O, the nearest metal to any H on metal and, where electrons are trapped, the nearby metal or pair of metals whose spheres gain most s electrons in r²SCAN. Beside an H, those must also match the metals that hold the electrons in our DFT code. If that leaves no O or no metal, the most changed one is added, which is that within 4 Å whose 1s level the defect moves most, up or down. In, Ga and Zn count as bonded to O within 2.65, 2.35 and 2.5 Å, and to H within 2.45, 2.2 and 2.25, and H to O within 1.3.", "film's_making": "The film is modelled by 8 cubic, periodic and stoichiometric cells of 168 atoms, with no surface and no hydrogen of their own. A learned potential cooled each from a melt, at 10 K/ps from 1,900 to 700 K, in a swollen box that it then released, which left it less dense, with wider voids. r²SCAN relaxed the cells to zero pressure, though a cube keeps a shear stress of about 1 GPa, and aged them: it put a vacancy (neutral, and +2) or a proton at each O, or a hydride beside each metal atom, relaxed, undid that and relaxed again, and kept any form that was over 0.04 eV lower with no O–O or metal–metal bond. A wider search can still find lower ones. A sputtered or ALD film isn't made so, and its structure may differ.", "known_errors": "Against PySCF's r²SCAN with all electrons in 11 small molecules, the gradients at In, Ga and Zn were on average 10 to 12% too small with the usual potentials, and 2 to 4% with semicore ones, which free the next s and p shells. With either they were about 4% too small at O, and 3% too large at H. In four cells of amorphous InGaZnO₄, semicore potentials raised In's by 10%, Ga's by 9% and Zn's by 4%. No value here is corrected for that. In five defects' cells with the usual potentials, a cutoff of 600 eV or four k-points moved an element's in r²SCAN by under 1% on average. No larger cell was tried, and no second code has repeated a film.", "lab_check": "Against seven measured couplings of Zn, Ga and O in crystalline oxides and hydroxides, r²SCAN's median miss was 20%, which misses our bar of 15%, LAK's 20% and HSE06's 18%. r²SCAN's were 20 to 26% too small at three Ga, 43% at the one Zn, and up to 17% too large at three O. With semicore potentials, which we tried afterwards, its median miss was 18%. We found none at In or H, or in a film.", "series": "Quadrupole couplings: added H atoms in amorphous InGaZnO₄ of low density (5.24 g/cm³)", "cell": {"name": "cell 7, site 102", "atoms_with_no_defect": "In24 Ga24 Zn24 O96", "side_Å": 13.43, "film's_density_g/cm³": 5.24}, "charge": "−1", "hydrogen_is": "a hydroxyl", "atoms_within_4_Å_of_the_defect_or_described_below,_by_their_numbers_in_this_cell,_xyz_in_Å": "H 168: 0.00 0.00 0.00; O 165: 0.51 -0.22 -0.80; O 125: -1.00 1.30 1.01; Ga 29: -1.62 1.68 -0.70; Zn 63: 2.24 -0.99 -0.12; Zn 49: -0.79 -1.42 -1.85; O 127: 1.95 -0.04 1.58; In 8: 1.05 1.89 1.40; O 102: -1.53 0.48 -2.17; In 19: 0.56 1.26 -2.76; O 107: -0.31 2.76 -1.48; O 101: -0.50 -3.13 0.73; O 80: 0.62 -2.85 -2.00; O 108: -2.36 -2.35 -1.32; O 89: 3.01 -0.79 -1.91; O 84: 2.41 -2.90 0.26; O 139: 0.60 -0.68 -3.68; Zn 61: 2.17 3.14 -0.56; Ga 39: 0.93 -3.73 -0.41; Ga 26: 1.86 -1.81 -2.90; Zn 70: -2.30 2.13 2.30", "about_this_form": ["Its H is bonded as at charge +1, and metals nearby trap the two further electrons. Except in Ga-rich films with no In, such forms nearly always lie over their site's form at +1 in HSE06, even with the Fermi level at the conduction edge.", "The film doesn't go back once this defect is undone, so its changes include a lasting rearrangement."], "nuclei": [{"nucleus": "²H of atom 168", "is": "a hydroxyl's H", "neighbours_(and_how_many_O_each_metal_has)": "nearest O at 0.975 and 1.92 Å; its O has Zn at 2.01 Å (4 O), Zn at 2.06 Å (5 O), In at 2.45 Å (6 O)", "C_Q_MHz": {"r²SCAN": 0.258, "LAK": 0.257, "HSE06": 0.26}, "η": {"r²SCAN": 0.03, "LAK": 0.04, "HSE06": 0.03}}, {"nucleus": "¹⁷O of atom 165", "is": "a hydroxyl's O", "neighbours_(and_how_many_O_each_metal_has)": "Zn at 2.01 Å (4 O), Zn at 2.06 Å (5 O), In at 2.45 Å (6 O); H at 0.975 Å", "from_the_defect_Å": 0.98, "in_the_perfect_film": "Zn at 1.87 Å (4 O), In at 2.00 Å (4 O), In at 2.16 Å (6 O)", "moved_from_there_Å": 4.13, "in_the_perfect_film_in_r²SCAN": {"C_Q_MHz": 4.52, "η": 0.62}, "C_Q_MHz": {"r²SCAN": -6.03, "LAK": -6.32, "HSE06": -6.06}, "η": {"r²SCAN": 0.01, "LAK": 0.04, "HSE06": 0.01}}, {"nucleus": "¹¹⁵In of atom 8", "is": "a metal with a share of the trapped electrons", "neighbours": "O at 2.13, 2.17 and 2.20 Å; nearest metal Zn at 2.58 Å", "from_the_defect_Å": 2.58, "in_the_perfect_film": "O at 2.00, 2.05, 2.06 and 2.14 Å; nearest metal Zn at 3.19 Å", "moved_from_there_Å": 0.48, "s_electrons_gained_in_r²SCAN": 0.16, "in_the_perfect_film_in_r²SCAN": {"C_Q_MHz": 286, "η": 0.62}, "C_Q_MHz": {"r²SCAN": -335, "LAK": -346, "HSE06": -358}, "η": {"r²SCAN": 0.58, "LAK": 0.55, "HSE06": 0.56}}], "other_atoms_within_4_Å": {"columns": "the atom (and its neighbours), its distance from the defect in Å, C_Q in MHz in the perfect film in r²SCAN, the same here in r²SCAN, LAK and HSE06, and η here in r²SCAN", "rows": ["O 125 (InGaZn) 1.92 4.85 4.15 3.78 4.29 0.75", "Ga 29 (4 O) 2.43 19.3 17.8 17.7 18.5 0.06", "Zn 63 (4 O) 2.45 29.4 27.7 28.2 28.1 0.28", "Zn 49 (5 O, was 4 O) 2.46 49.7 33.6 34.3 33.8 0.18", "O 127 (In2Zn) 2.51 5.17 3.58 -3.24 3.84 0.95", "O 102 (In2GaZn) 2.70 -2.03 -3.20 -3.13 -3.23 0.34", "In 19 (6 O) 3.08 -213 -184 -182 -194 0.82", "O 107 (InGa2) 3.15 3.16 4.31 4.08 4.51 0.55", "O 101 (InGa2) 3.26 5.72 5.53 5.17 5.68 0.08", "O 80 (Ga2Zn) 3.53 4.74 4.57 4.29 4.63 0.71", "O 108 (InGaZn) 3.58 3.87 3.95 3.50 4.18 0.44", "O 89 (GaZn2) 3.65 4.85 5.13 4.79 5.25 0.66", "O 84 (GaZn2) 3.77 4.37 4.39 4.02 4.57 0.23", "O 139 (In2GaZn) 3.79 2.85 2.92 2.61 3.16 0.62", "Zn 61 (3 O, was 4 O) 3.86 -29.9 -15.2 -16.1 -16.4 0.54", "Ga 39 (4 O) 3.86 14.7 15.0 15.1 15.7 0.66", "Ga 26 (4 O) 3.89 -9.1 -10.7 -10.6 -11.5 0.72", "Zn 70 (4 O) 3.89 25.8 29.4 30.0 29.7 0.69"]}, "run_times": ["r²SCAN ground state, with core levels and field gradients, in VASP, 2 runs (168 to 169 atoms): 525 to 739 s each on 16 vCPUs (AMD EPYC).", "LAK ground state, with core levels and field gradients, in VASP (169 atoms): 712 s on 16 vCPUs (Intel Xeon).", "HSE06 ground state, with core levels and field gradients, in VASP (169 atoms): 3,047 s on 16 vCPUs (AMD EPYC)."]}